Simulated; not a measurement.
{"formula": "CuNiAuO4", "space_group": "Imma", "property": "relaxed structure and formation energy", "method": {"name": "r²SCAN+U (U = 3 eV on Cu and 2.4 eV on Ni)", "program": "our DFT code", "known_error": "On oxides, oxysalts and halides of mono- and divalent Cu in our tests, each left out of the fit of its elements' energies, it missed measured formation enthalpies by 0.02 eV per atom on average. Its competing phases and elements may have used one too. Put on one zero, their energies agreed within 0.13 meV per atom in nine of ten, but about one magnetic run in fifty ended in another state."}, "notes": ["A learned potential took the relaxation's first steps, and DFT finished it. No distortion of lower symmetry was looked for, except any that an order of spins or orbitals brings, so the crystal may be unstable against one.", "The values with spin–orbit coupling rest on a further run, with no atom moved and the spins started along c. All the others leave it out. In our tests on six compounds, our DFT code and VASP differed by 0.01 eV per atom on average in the coupling's effect on the formation energy.", "The hull is built from a list of measured and predicted phases of these elements, in the same method. Most of those were relaxed by a learned potential and then loosely by DFT, which in a few left the potential's cell as it was.", "The energies of the metals with a U, and of O₂, F₂ and Cl₂, each have a shift that is fitted to measured formation enthalpies.", "The states at the Fermi level are averaged over about 0.1 eV.", "A label such as O1 counts that element's sites, in the structure's order.", "The formation energy is relative to Cu's fitted energy, Ni's fitted energy, fcc Au and O₂'s fitted energy.", "Our list of phases has no other structure of this formula, so none was compared.", "r²SCAN+U can choose the wrong magnetic order, or give one to a crystal that really has none."], "caution": "Some of these results are doubtful; see the notes after them.", "values": {"formation_energy_eV_per_atom": -0.521, "energy_above_hull_meV_per_atom": 151, "band_gap_eV": 0.0, "states_at_fermi_level_per_eV_per_atom": 0.36, "unenhanced_sommerfeld_coefficient_mJ_per_K2_per_mol_of_atoms": 0.85, "density_g_per_cm3": 8.09, "volume_Å3_per_atom": 11.23, "magnetic_order": "ferromagnetic", "kind_of_order_is_decided_in_this_method": false, "net_moment_μB_per_formula_unit": 1.94, "formation_energy_with_spin_orbit_eV_per_atom": -0.546, "band_gap_with_spin_orbit_eV": 0.0, "states_at_fermi_level_with_spin_orbit_per_eV_per_atom": 0.34, "dimensions_of_bonding": 3, "is_polar": false, "nearest_neighbours_Å": {"Cu–O": 2.01, "Au–O": 2.02, "Ni–O": 2.03}, "neighbours": {"Cu": "4 O (2 at 2.01 and 2 at 2.02 Å) [CuO₄ tetrahedron, angles 103 to 119°]", "Ni": "6 O (4 at 2.03 and 2 at 2.13 Å) [NiO₆ octahedron, angles 84 to 96°]", "Au": "6 O (2 at 2.02 and 4 at 2.07 Å) [AuO₆ octahedron, angles 82 to 98°]", "O1": "1 Cu at 2.01 Å, 1 Au at 2.02 Å and 2 Ni at 2.03 Å", "O2": "1 Cu at 2.02 Å, 2 Au at 2.07 Å and 1 Ni at 2.13 Å"}, "shortest_distances_of_other_pairs_Å": {"Ni–Ni": 2.94, "Ni–Au": 3.03, "Au–Au": 3.12, "Cu–Au": 3.41, "Cu–Cu": 3.44, "Cu–Ni": 3.57}, "lowest_mixture_of_other_formulas": [{"formula": "Au2O3", "space_group": "Fdd2", "share_of_atoms": 0.357, "formation_energy_eV_per_atom": -0.233, "structure_is_from": "the Materials Project"}, {"formula": "Ni7O8", "space_group": "Fm-3m", "share_of_atoms": 0.306, "formation_energy_eV_per_atom": -1.166, "structure_is_from": "our own calculations"}, {"formula": "CuO", "space_group": "C2/c", "share_of_atoms": 0.286, "formation_energy_eV_per_atom": -0.813, "structure_is_from": "the Materials Project"}, {"formula": "O2", "share_of_atoms": 0.051}], "energy_above_that_mixture_meV_per_atom": 151}, "structure": {"cell": {"a": 5.879, "b": 6.249, "c": 8.559}, "sites": [["Cu", "4e", 0, 0.25, 0.6459], ["Ni", "4c", 0.25, 0.25, 0.25], ["Au", "4a", 0, 0, 0], ["O", "8h", 0, 0.0269, 0.2354], ["O", "8i", 0.2316, 0.25, 0.0018]], "relaxed_in": "r²SCAN+U (U = 3 eV on Cu and 2.4 eV on Ni)", "before_relaxation": {"source": "a calculated one from the Alexandria database", "space_group": "Imma", "cell": {"a": 5.963, "b": 6.303, "c": 8.606}, "sites": [["Cu", "4e", 0, 0.25, 0.642], ["Ni", "4c", 0.25, 0.25, 0.25], ["Au", "4a", 0, 0, 0], ["O", "8h", 0, 0.024, 0.2393], ["O", "8i", 0.2411, 0.25, 0.0015]]}}, "notes_on_the_results": {"notes": ["The magnetic order is undecided, since the lowest states are too close to rank with confidence.", "Occupations of the d shells' natural orbitals, out of 1 for each spin, with U = 3 eV on Cu and 2.4 eV on Ni: Cu, majority 0.99, 0.98, 0.96, 0.95, 0.94 and minority 1.00, 0.98, 0.95, 0.93, 0.92; Ni, majority 1.00 × 2, 0.99 × 2, 0.97 and minority 1.00, 0.99 × 2, 0.18, 0.14.", "The electrons with a U may settle in several states, and this is the lowest that a search found in this cell.", "The crystal comes out as a metal with its U, which suits insulators: a U favours moments, and an order of charges or orbitals that would open a gap can be missed."]}, "run_times": {"relaxation_and_ground_state": ["The learned potential PET-OMat, first guess at the structure, which DFT may not use (14 atoms): 13 s on 4 vCPUs (AMD EPYC).", "Our DFT code, r²SCAN+U single point, 11 runs (14 atoms): from 11 s (192 k-points, light settings) to 32 s (6×6×6 k-mesh, spin-polarised, light settings) on 4 vCPUs (AMD EPYC), summing to 3.7 min.", "Our DFT code, r²SCAN+U single point, 13 runs (spin-polarised): from 21 s (28 atoms, 96 k-points, light settings) to 2.6 min (28 atoms, 288 k-points) on 16 vCPUs (AMD EPYC), summing to 12 min.", "Our DFT code, r²SCAN+U search for the lowest filling of the orbitals, 2 runs (14 atoms, 16 k-points, spin-polarised, light settings): 13 to 25 s each on 4 vCPUs (AMD EPYC).", "Our DFT code, r²SCAN+U relaxation, 3 runs (288 k-points, spin-polarised): from 27 s (14 atoms, 6 steps) to 4.3 min (28 atoms, 5 steps) on 16 vCPUs (AMD EPYC), summing to 7.0 min.", "Our DFT code, r²SCAN+U single point with band energies, 3 runs (14 atoms, 576 k-points, spin-polarised): from 23 s (bands at 30 k-points) to 38 s (bands at 244 k-points) on 16 vCPUs (AMD EPYC), summing to 85 s.", "Our DFT code, r²SCAN+U single point with density of states (14 atoms, 5×5×5 k-mesh, 10×10×10 k-mesh for the density of states, spin-polarised): 20 s on 16 vCPUs (AMD EPYC).", "Our DFT code, r²SCAN+U+SOC single point with density of states (14 atoms, 5×5×5 k-mesh, 10×10×10 k-mesh for the density of states): 2.6 min on 16 vCPUs (AMD EPYC).", "Together these used 6.4 vCPU-hours."]}}